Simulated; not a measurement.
{"formula": "NaScNb(PO4)3", "space_group": "R3c", "property": "Bader charges", "method": {"name": "r²SCAN, with Bader's analysis of the density", "program": "our DFT code", "known_error": "In our tests on over 100 crystals, our DFT code's and VASP's mean charges of an element differed by 0.01 e in the median, and by about 0.3 e at most, in perchlorates, where our DFT code's match a calculation with all the electrons."}, "notes": ["Sites are numbered by element in the order of the structure's list, and are given only where an element's atoms differ by 0.05 e or more.", "A Bader charge is not an oxidation state: in a salt it's usually smaller, and in an alloy it also counts how the atoms share the space.", "Our own script averages the atoms' charges, and gives any maximum of the density on a bond between two like atoms of a non-metal or metalloid to those atoms.", "The remaining notes are on the crystal's structure and ground state.", "In a wide-gap oxide of Ti, V, Nb, Ta, Mo or W, the gap in r²SCAN is typically 0 to 15% below the measured edge of absorption, by our tests."], "values": {"mean_charges_e": {"Na": 0.91, "Sc": 2.23, "Nb": 3.0, "P": 3.91, "O": -1.49}, "charges_of_unlike_sites_e": {"O1": -1.53, "O2": -1.46, "O3": -1.54, "O4": -1.42}, "mean_basin_volumes_Å3": {"Na": 9.7, "Sc": 8.0, "Nb": 9.1, "P": 2.8, "O": 16.9}}, "structure": {"cell": {"a": 8.752, "c": 22.161}, "sites": [["Na", "6a", 0, 0, 0.0014], ["Sc", "6a", 0, 0, 0.1411], ["Nb", "6a", 0, 0, 0.3532], ["P", "18b", -0.0045, 0.2878, 0.2462], ["O", "18b", 0.0035, 0.1948, 0.1907], ["O", "18b", 0.034, 0.1903, 0.9114], ["O", "18b", 0.1522, 0.4716, 0.25], ["O", "18b", 0.1586, 0.4704, 0.9705]], "relaxed_in": "r²SCAN", "starting_structure": "a calculated one from the Materials Project"}, "ground_state": {"method": "r²SCAN", "program": "our DFT code", "energy_above_hull_meV_per_atom": 7, "magnetic_order": "none"}, "notes_on_the_results": {"notes": ["The basins leave out 3% of the cell, where the density is under 0.001 electrons per bohr³."]}, "run_times": {"this_property": ["Our DFT code, r²SCAN single point with Bader charges (36 atoms, 108 k-points): 27 s on 16 vCPUs (Intel Xeon)."]}}